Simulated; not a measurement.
{"property": "segregation of a dopant, solute or vacancy to a planar fault", "host": "Hf", "host_structure": "hcp", "fault": "I2 stacking fault on (0 0 0 1)", "guest": "Mo on a site of Hf", "series": ["Guests on sites of Hf at the I2 stacking fault on (0 0 0 1) in hcp Hf"], "definition": "A segregation energy is that of the cell with the guest at a site, less that with it at the reference, 11.4 Å from the fault's middle. A negative one means that the fault binds the guest.", "method": "r²SCAN, with plane waves and PAW, in a fixed periodic cell of 120 sites, in which the faults lie 25 Å apart and the guest 11.1 Å from its images. The learned potential PET-MAD, which knows no charge, relaxed 12 starts, with the guest or its neighbours pushed off each site. r²SCAN relaxed every atom, from each ideal site, keeping each start's symmetry. The plane waves faded out smoothly about a cutoff of 450 eV, with Gaussian smearing of 0.2 eV, and energies are taken to zero width. It was relaxed on 3×3×1 k-points, and its energy is on 6×6×2. The DFT code's search for lower electronic states ran on each final structure, on the coarser mesh, and included magnetic ones. PBEsol and RPBE repeated the main sites as single points on r²SCAN's structures, at 300 and 300 eV. The structures were scaled by 0.989 for PBEsol and 1.012 for RPBE, which brings the pure host to that functional's own volume. There is no spin–orbit coupling, and no vibration or temperature. Neighbours are listed out to 3.81 Å, or to 1.22 times the nearest one's distance if that is more. As the guest left the centre of a far site, it was also pushed that way at each site where it had stayed at the centre, and the opposite way to its move at every site, and relaxed again.", "known_errors": "No segregation energy has been checked directly. The changes that they imply in an intrinsic fault's energy missed their check against four measured alloys of Cu and Ag, with 5 to 10% of solute: all fell, as measured, but the median error was 75% (8 mJ/m²), and the three of Cu fell too far. Wider or longer cells, or denser k-meshes, moved the energies of ten substitutional solutes in nonmagnetic elemental metals by 0.005 eV (5%) on average, and at most by 0.02. Larger cells weren't tried in compounds. A search with three times the starts and no symmetry changed one of 13 cases drawn at random, none of them an interstitial, by over 0.01 eV. That was Ni in TiN, by 0.06, which can leave its site in several directions. A metal's expansion is an estimate, corrected by the finer mesh's stress and a guessed stiffness, and can differ by 0.05 Å from its relaxed structure's.", "doubts": ["Some of these results are doubtful; see the notes after them."], "segregation_energy_on_the_site_nearest_the_fault's_middle_eV": {"r2SCAN": -0.16, "PBEsol": -0.139, "RPBE": -0.114}, "agreement": "The methods agree on the sign. They span 0.046, or 33% of their mean size.", "sites": [{"height_ang": -1.28, "segregation_energy_eV": {"r2SCAN": -0.16, "PBEsol": -0.139, "RPBE": -0.114}, "r2SCAN": {"without_the_guest": {"stacking": "cubic", "neighbours_ang": "3 Hf at 3.144, 3 Hf at 3.160, 6 Hf at 3.199"}, "neighbours_ang": "3 Hf at 3.076, 2 Hf at 3.094, 1 Hf at 3.099, 6 Hf at 3.187", "move_off_the_site_ang": 0.0, "segregation_on_the_coarser_mesh_eV": -0.095}}, {"height_ang": -3.83, "segregation_energy_eV": {"r2SCAN": -0.127, "PBEsol": -0.151, "RPBE": -0.116}, "r2SCAN": {"without_the_guest": {"stacking": "hexagonal", "neighbours_ang": "3 Hf at 3.137, 3 Hf at 3.144, 6 Hf at 3.199"}, "neighbours_ang": "2 Hf at 2.882, 2 Hf at 2.996, 2 Hf at 3.016, 2 Hf at 3.164, 1 Hf at 3.261, 1 Hf at 3.301, 2 Hf at 3.498", "move_off_the_site_ang": 0.37, "segregation_on_the_coarser_mesh_eV": -0.106}}, {"height_ang": -8.88, "segregation_energy_eV": {"r2SCAN": 0.0}, "r2SCAN": {"without_the_guest": {"stacking": "hexagonal", "neighbours_ang": "3 Hf at 3.123, 3 Hf at 3.130, 6 Hf at 3.199"}, "neighbours_ang": "2 Hf at 2.882, 4 Hf at 2.981, 2 Hf at 3.194, 2 Hf at 3.295, 2 Hf at 3.475", "move_off_the_site_ang": 0.38, "segregation_on_the_coarser_mesh_eV": 0.003}}, {"height_ang": -11.41, "role": "the reference", "stands_at_eV": 0.0, "r2SCAN": {"without_the_guest": {"stacking": "hexagonal", "neighbours_ang": "3 Hf at 3.125, 3 Hf at 3.130, 6 Hf at 3.199"}, "neighbours_ang": "2 Hf at 2.879, 2 Hf at 2.978, 2 Hf at 2.984, 2 Hf at 3.193, 1 Hf at 3.294, 1 Hf at 3.300, 2 Hf at 3.477", "move_off_the_site_ang": 0.39}}], "change_in_the_fault's_energy_for_each_percent_of_those_sites_mJ_per_m2": {"about": "It's an estimate for dilute guests spread at random, with no segregation. One part sums the energies on the 4 atomic planes of Hf nearest the fault, and is uncertain by about 0.4, from the reference alone. The other is from the fault's own stress, as each per cent changes the lattice by −0.102%, taken as alike along all axes.", "r2SCAN": -11.4, "its_parts": {"from_the_sites": -10.4, "from_the_lattice": -1.0}}, "relaxation_volume_at_the_reference_from_the_cell's_pressure_r2SCAN_ang3": -6.9, "clean_fault_r2SCAN": {"energy_mJ_per_m2": 346, "expansion_along_the_normal_ang": 0.1, "volume_for_each_site_ang3": 22.45}, "perfect_crystal_r2SCAN": {"space_group": "P6_3/mmc (194)", "unstrained_cell_to_which_the_indices_refer": {"a_ang": 3.198, "b_ang": 3.198, "c_ang": 5.047, "alpha": 90.0, "beta": 90.0, "gamma": 120.0}, "bulk_modulus_at_fixed_shape_and_sites_GPa": 110}, "structures_r2SCAN": {"about": "The atoms are those nearest the guest, in Å from it, with z along the fault's normal.", "cell_ang": [[9.596, -5.54, 0.0], [0.0, 11.08, 0.0], [-1.599, -0.923, 25.337]], "at_a_height_of_-1.28_ang": ["Mo 0.000 0.000 0.000", "Hf -1.544 -0.892 -2.502", "Hf 1.553 -0.892 -2.503", "Hf 0.004 1.790 -2.503", "Hf 0.004 -1.821 2.501", "Hf -1.575 0.914 2.501", "Hf 1.583 0.914 2.502", "Hf -1.594 -2.757 -0.010", "Hf -3.184 -0.002 -0.010", "Hf 1.592 2.761 -0.009", "Hf 3.187 -0.002 -0.009", "Hf 1.598 -2.758 -0.010", "Hf -1.589 2.763 -0.010", "Hf 0.004 -3.714 -2.540", "Hf -3.214 1.860 -2.540", "Hf 3.222 1.860 -2.541", "Hf -3.210 -1.854 2.565", "Hf 3.217 -1.854 2.566", "Hf 0.003 3.713 2.566", "Hf 0.002 0.001 -5.053", "Hf -1.593 -0.919 5.073", "Hf 1.596 -0.919 5.074", "Hf 0.002 1.842 5.074", "Hf -1.596 -4.591 2.554", "Hf -4.774 0.914 2.554", "Hf 1.605 -4.591 2.554", "Hf -3.174 3.685 2.554", "Hf 3.206 -3.677 -2.530", "Hf -1.581 4.615 -2.530", "Hf 4.791 -0.932 -2.529"], "at_the_reference": ["Mo 0.000 0.000 0.000", "Hf 1.269 2.585 0.000", "Hf 2.873 -0.194 0.000", "Hf 1.222 -1.113 -2.477", "Hf -0.353 1.615 -2.477", "Hf 1.224 -1.113 2.484", "Hf -0.351 1.616 2.484", "Hf 1.225 -2.948 0.000", "Hf -1.941 2.535 0.000", "Hf -1.885 -1.088 -2.472", "Hf -1.885 -1.088 2.481", "Hf -1.862 -2.936 0.000", "Hf -3.474 -0.145 0.000", "Hf 2.857 1.649 -2.492", "Hf 2.858 1.650 2.500", "Hf -0.338 -3.917 -2.532", "Hf -3.561 1.666 -2.532", "Hf -0.338 -3.915 2.539", "Hf -3.560 1.665 2.539", "Hf -0.349 -0.202 5.014", "Hf -0.352 -0.203 -5.018", "Hf 4.485 2.589 0.000", "Hf 4.460 -1.112 -2.514", "Hf 1.267 4.419 -2.514", "Hf 4.461 -1.112 2.523", "Hf 1.268 4.419 2.523", "Hf -0.332 5.343 0.000", "Hf 4.461 -2.959 0.000", "Hf 2.853 -3.870 -2.506", "Hf -1.924 4.406 -2.506"]}, "notes_on_the_results": {"doubts": ["The lowest form found isn't the same at every site, so a lower one may have been missed at some.", "The guest lies 0.39 Å off its site at the reference, and not every direction was tried at each site. "]}, "run_times": ["r²SCAN relaxation of the perfect crystal, in the DFT code (2 atoms): 20 s on 8 vCPUs (AMD EPYC).", "r²SCAN relaxation of a fault, with single points of it and of the perfect crystal, in the DFT code (10 atoms): 717 s on 16 vCPUs (Intel Xeon).", "a search of a guest's sites and forms on the learned potential PET-MAD (120 atoms): 30 s on 16 vCPUs (Intel Xeon).", "r²SCAN runs of the wide cell without a guest, in the DFT code, 2 runs (120 atoms): 370 to 1,050 s each on 16 vCPUs (Intel Xeon, Intel Xeon 6975P-C).", "r²SCAN relaxation and single point of a guest at one site, in the DFT code, 4 runs (120 atoms): 79 to 97 s each on one H100.", "r²SCAN relaxation and single point of a guest at one site, in the DFT code, 5 runs (120 atoms): 4,578 to 7,768 s each on 16 vCPUs (Intel Xeon, Intel Xeon 6975P-C, Intel Xeon Platinum 8488C).", "PBEsol search for the perfect crystal's volume, in the DFT code (2 atoms): 12 s on 8 vCPUs (Intel Xeon).", "PBEsol single points on r²SCAN's structures, in the DFT code, 3 runs (120 atoms): 1,166 to 1,552 s each on 16 vCPUs (AMD EPYC 9755, Intel Xeon 6975P-C, Intel Xeon Platinum 8488C).", "RPBE search for the perfect crystal's volume, in the DFT code (2 atoms): 15 s on 8 vCPUs (Intel Xeon).", "RPBE single points on r²SCAN's structures, in the DFT code, 3 runs (120 atoms): 1,188 to 1,420 s each on 16 vCPUs (AMD EPYC 9755, Intel Xeon 6975P-C)."]}